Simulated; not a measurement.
{"formula": "Ba3Sr2Ca2In4", "space_group": "P-3m1", "property": "magnetic ground state among collinear orders", "method": {"name": "r²SCAN", "program": "dft", "known_error": "On metals with no moment on V to Ni or in an f shell in our tests, it told rightly whether a magnet has a net moment or is an antiferromagnet in 4 of 7, gave moments to 7 of 18 that have no magnetic order, and made weak magnets' moments several times too large. Its competing phases and elements may have used any of our builds. Put on one zero, their energies agreed within 0.13 meV per atom in nine of ten, but about one magnetic run in fifty ended in another state."}, "notes": ["The moments are spins alone, and a site's is that within a sphere whose radius is about 0.4 of its atom's shortest bond.", "A label such as Ba2 counts that element's sites, in the structure's order."], "caution": "Some of these results are doubtful; see the notes after them.", "structure": {"cell": {"a": 5.883, "c": 14.806}, "sites": [["Ba", "1a", 0, 0, 0], ["Ba", "2c", 0, 0, 0.2705], ["Sr", "2d", "1/3", "2/3", 0.417], ["Ca", "2d", "1/3", "2/3", 0.8742], ["In", "2d", "1/3", "2/3", 0.1273], ["In", "2d", "1/3", "2/3", 0.6493]], "relaxed_in": "r²SCAN", "starting_structure": "a calculated one from the Alexandria database"}, "values": {"magnetic_order": "antiferromagnetic", "kind_of_order_is_decided_in_this_method": true, "net_moment_μB_per_formula_unit": 0.0, "site_moments_μB": {"Ba2": [0.08, -0.08], "Sr": [0.07, -0.07], "Ca": [0.09, -0.09], "In1": [0.04, -0.04], "In2": [0.33, -0.33]}, "list_of_orders": [{"order": "the ground state's order (spins opposed in none of the In2–In2 pairs at 5.59 Å and all at 10.84 Å)", "energy_meV_per_magnetic_atom": -26}, {"order": "parallel spins", "energy_meV_per_magnetic_atom": 0}, {"order": "spins opposed in all of the In2–In2 pairs at 5.59 Å and all at 10.84 Å", "energy_meV_per_magnetic_atom": 0.9}, {"order": "spins opposed in all of the In2–In2 pairs at 5.59 Å and none at 10.84 Å (0.2 μB on In)", "energy_meV_per_magnetic_atom": 16.9}]}, "ground_state": {"method": "r²SCAN", "program": "dft", "energy_above_hull_meV_per_atom": 97}, "notes_on_the_results": {"notes": ["By their coarse meshes of k-points, the list's energies can be several meV off.", "Spins are parallel out to 10.19 Å, and opposed in all of the In2–In2 pairs at 10.93 Å and in none at 11.77 Å. The spins form (001) layers 4.4 to 10.4 Å apart, two up and two down. DFT often gives a metal weak moments that the real one lacks, so this one's may not be real.", "This is the lowest state found from nine collinear starts. The list's distances and energies, per magnetic atom, are from rougher runs with fewer k-points, on the structure relaxed from parallel spins. With the two compared states relaxed and with the full k-points, this state lies 29 meV per magnetic atom below parallel spins. The list leaves out further states, from +16.9 up. The atoms that count as magnetic here are half of the In."]}}